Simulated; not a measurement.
{"formula": "KCuHfSeS2", "space_group": "Cmcm", "property": "refractive index and optical absorption", "method": {"name": "r²SCAN by independent particles, moved to HSE06's gap, without excitons, local fields, phonons or spin–orbit coupling", "program": "dft", "known_error": "In our tests on 54 crystals with direct gaps over 1.2 eV, it missed the refractive index measured below the gap by 3% on average, while Abbe numbers were about a quarter too high, and absorption near the edge was often only half the measured."}, "notes": ["The onsets share the error of HSE06's gap. In our tests on nine compounds of Cu with an early transition metal, HSE06 was usually too wide, by 0.3 eV on average, and in two such oxides of Ag it was within 0.25.", "The remaining notes are on the crystal's structure and ground state.", "r²SCAN puts Cu's and Ag's filled d levels too high, so such a compound's gap is typically 0.6 to 1.1 eV too narrow, and can close."], "caution": "Some of these results are doubtful; see the notes after them.", "structure": {"cell": {"a": 3.758, "b": 14.487, "c": 9.989}, "sites": [["K", "4c", 0, 0.2424, 0.25], ["Cu", "4c", 0, 0.5328, 0.25], ["Hf", "4a", 0, 0, 0], ["Se", "4c", 0, 0.9263, 0.25], ["S", "8f", 0, 0.385, 0.5567]], "relaxed_in": "r²SCAN", "starting_structure": "a calculated one from the Open Quantum Materials Database"}, "values": {"refractive_index_at_long_wavelengths": 2.6, "electronic_permittivity": 6.74, "refractive_index_at_589_nm": 2.87, "refractive_index_at_589_nm_by_polarisation": {"along a": 2.84, "along b": 2.51, "along c": 3.21}, "birefringence_at_long_wavelengths": 0.456, "birefringence_at_589_nm": 0.701, "abbe_number": null, "onset_of_direct_absorption_at_1_per_μm_eV": 1.37, "onset_above_band_gap_eV": 0.06, "onset_of_direct_absorption_at_10_per_μm_eV": 2.85, "direct_absorption_at_589_nm_per_μm": 1.2, "efficiency_of_an_ideal_solar_cell_0.5_μm_thick_by_direct_absorption_percent": 25.5}, "ground_state": {"method": "r²SCAN", "program": "dft", "energy_above_hull_meV_per_atom": 14, "magnetic_order": "none"}, "notes_on_the_results": {"notes": ["Every transition is moved up by 0.59 eV, which makes the least direct gap 1.34 eV, as in HSE06. The band gap in HSE06 is 1.31 eV, and without phonons nothing is absorbed between the two.", "The transition across r²SCAN's least direct gap, at Γ, is weak: its Kane energy 2|p|²/m is 0.09 eV, as a mean over polarisations (0.28 along a, 0.00 along b and 0.00 along c). The first transition at that point whose mean Kane energy is 1 eV or more lies 1.49 eV higher.", "Some polarisation reaches 1 per μm at 1.35 eV, and at 2.42 eV all of them do, a spread of 1.08 eV. By axis, it is first reached at 1.35 eV along a, 2.26 eV along b and 2.42 eV along c.", "Up to 8 eV, the mean ε₂, smoothed by 0.1 eV, has peaks of 0.47 at 1.5 eV, 9.2 at 3.2 eV, 10 at 3.7 eV and 6.6 at 6.8 eV.", "Light of 589 nm lies above the direct gap, so the index there is the real part of a complex one, which we haven't tested and which can change fast with the wavelength. The mean index rises by 0.3437 from 656 to 486 nm, for an Abbe number of 5.4, which doesn't count, since the crystal absorbs at or near those wavelengths.", "Sunlight (AM1.5G) offers 35.6 mA/cm² above the band gap of 1.31 eV, of which a film 500 nm thick on a mirror, with no reflection at its front, absorbs 27.5. With only the radiative loss of a perfect absorber with that gap, a film's efficiency would be 25.5%."]}, "run_times": {"this_property": ["HSE06 single point with band energies (12 atoms, 81 k-points, bands at 5 k-points): 24 s on 16 vCPUs (Intel Xeon).", "r²SCAN single point with independent-particle optics (12 atoms, 120 k-points, 60-point k-mesh for the optics, 143 bands, k·p interpolation between the k-points): 2.1 min on 4 vCPUs (Intel Xeon).", "r²SCAN single point with independent-particle optics (12 atoms, 120 k-points, 1 k-point for the optics, 28 empty bands): 52 s on 4 vCPUs (Intel Xeon).", "Together these used 18 vCPU-minutes."]}}